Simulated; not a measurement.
{"formula": "CN3SO2F3", "space_group": "P2_1/c", "property": "spin–orbit splittings at the band edges", "method": {"name": "r²SCAN with spin–orbit coupling", "program": "dft", "known_error": "In our tests on 11 semiconductors with no atom heavier than tellurium, r²SCAN's split-off energies were typically 5% under the measured ones (in Carrier and Wei, arXiv:cond-mat/0403409), while its gaps are usually too narrow, and its spin splittings have had only one test against measurement (Sakano et al., arXiv:1205.3005)."}, "notes": ["The bands, and so the gap, were made self-consistent with spin–orbit coupling, with no atom moved.", "The crystal has an inversion, which with time reversal keeps every level twofold, so no band's spins are split.", "Coordinates of k are in the reciprocal axes of the conventional cell.", "The remaining notes are on the crystal's structure and ground state.", "In a crystal of molecules, the gap in r²SCAN+rVV10 was typically 35 to 45% narrower than by G₀W₀ in our tests."], "values": {"r²SCAN_gap_without_the_coupling_eV": 5.08, "r²SCAN_gap_with_the_coupling_eV": 5.08, "valence_top_at": "near k = (0.32, 0.04, −0.16)", "conduction_bottom_at": "near k = (0.19, 0.02, −0.53)", "valence_spin_splitting_meV": 0, "valence_spin_splitting_coefficient_α_eV_Å": 0, "conduction_spin_splitting_meV": 0, "conduction_spin_splitting_coefficient_α_eV_Å": 0}, "structure": {"cell": {"a": 5.077, "b": 16.397, "c": 6.743, "beta": 106.18}, "sites": [["C", "4e", 0.0933, 0.0809, 0.2298], ["N", "4e", 0.2968, 0.1982, 0.5204], ["N", "4e", 0.4145, 0.1608, 0.6823], ["N", "4e", 0.4639, 0.6323, 0.6698], ["S", "4e", 0.009, 0.6582, 0.1024], ["O", "4e", 0.1224, 0.6129, 0.9648], ["O", "4e", 0.1533, 0.721, 0.2346], ["F", "4e", 0.1145, 0.5295, 0.3378], ["F", "4e", 0.1509, 0.1174, 0.072], ["F", "4e", 0.3122, 0.0404, 0.3394]], "relaxed_in": "r²SCAN+rVV10", "starting_structure": "a measured one from the Crystallography Open Database"}, "ground_state": {"method": "r²SCAN+rVV10", "program": "dft", "energy_above_hull_meV_per_atom": 380, "magnetic_order": "none"}, "notes_on_the_results": {"notes": ["Without the coupling, neither edge is a threefold level that lies clear of the other bands, so no split-off energy is given.", "The remaining notes are on the crystal's structure and ground state.", "Its volume ends 7% smaller than in the measured structure from which it began. The calculation leaves out thermal and zero-point expansion."]}, "run_times": {"this_property": ["r²SCAN single point (40 atoms, 20 k-points): 26 s on 4 vCPUs (Intel Xeon).", "r²SCAN single point (40 atoms, 80 k-points): 12 s on 16 vCPUs (AMD EPYC).", "r²SCAN single point with band energies, 3 runs (40 atoms, 20 k-points): from 8 s (bands at 25 k-points) to 25 s (bands at 51 k-points) on 16 vCPUs, summing to 46 s.", "r²SCAN+SOC single point with band energies (40 atoms, 20 k-points, with a search for the band edges over many further k-points): 39 s on 16 vCPUs (Intel Xeon).", "Together these used 28 vCPU-minutes."]}}